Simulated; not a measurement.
{"formula": "ZnHfN2", "space_group": "I4_1/amd", "property": "large polarons", "method": {"name": "r²SCAN, by Fröhlich's model and Feynman's solution of it, from the band masses, the Born charges and the vibrations at Γ", "program": "dft", "known_error": "In our tests on six simple semiconductors and halides, the electrons' coupling lay within 20% of the value that follows from measurements in five (listed by Devreese, arXiv:cond-mat/0004497) and was half of it in CuCl (whose measured phonon we took from memory), and holes, edges of d or f bands and compounds of Pb, Bi or Po weren't tested."}, "notes": ["The values leave out spin–orbit coupling.", "The remaining notes are on the crystal's structure and ground state.", "The gap in r²SCAN is typically 20 to 30% too narrow, by our tests."], "caution": "Some of these results are doubtful; see the notes after them.", "values": {"electron_frohlich_coupling": null, "electron_polaron_binding_meV": null, "electron_polaron_mass_m_e": null, "hole_frohlich_coupling": null, "hole_polaron_binding_meV": null, "hole_polaron_mass_m_e": null, "mean_longitudinal_polar_phonon_meV": null}, "structure": {"origin_choice": 2, "cell": {"a": 4.351, "c": 9.585}, "sites": [["Zn", "4a", 0, 0.75, 0.125], ["Hf", "4b", 0, 0.25, 0.375], ["N", "8e", 0, 0.25, 0.1445]], "relaxed_in": "r²SCAN", "starting_structure": "a calculated one from the Alexandria database"}, "ground_state": {"method": "r²SCAN", "program": "dft", "energy_above_hull_meV_per_atom": 64, "magnetic_order": "none"}, "notes_on_the_results": {"notes": ["A vibration at Γ is imaginary, at 87i cm⁻¹, so the crystal would distort. That vibration's kinetic energy is 69% Zn, 21% N and 10% Hf. The model can't be solved with that vibration. ε∞, which doesn't depend on the vibrations, is 8.55.", "The remaining notes are on the crystal's structure and ground state.", "The crystal lies 64 meV per atom above another structure of this formula, one from the Materials Project in space group P3m1."]}, "run_times": {"this_property": ["r²SCAN DFPT Γ-point phonons, permittivity and Born charges with their ground state (8 atoms, 144 k-points, further k-points of its own for the field's response): 22 s on 16 vCPUs (Intel Xeon).", "r²SCAN single point with band energies, 2 runs (8 atoms, 128 k-points): 6 s (bands at 49 k-points) and 7 s (bands at 42 k-points) on 4 vCPUs.", "Together these used 6.7 vCPU-minutes."]}}